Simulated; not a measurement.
{"formula": "La3Pt2Si2N3", "space_group": "I4/mmm", "property": "band gap", "method": {"name": "HSE06, without phonons or spin–orbit coupling, but for the values that name the coupling", "program": "dft", "known_error": "In our tests HSE06 closed several narrow gaps, of up to 0.3 eV, and an optical one of 0.75 eV. A zero can also be false where the real crystal has a lower symmetry."}, "notes": ["The calculation keeps the crystal's symmetry, so it could miss a gap that needs orbitals or charges to order, or atoms to pair."], "values": {"band_gap_eV": 0.0, "band_gap_with_spin_orbit_eV": 0.0}, "structure": {"cell": {"a": 3.922, "c": 22.356}, "sites": [["La", "2a", 0, 0, 0], ["La", "4e", 0, 0, 0.3861], ["Pt", "4d", 0, 0.5, 0.25], ["Si", "4e", 0, 0, 0.1867], ["N", "2b", 0, 0, 0.5], ["N", "4e", 0, 0, 0.1096]], "relaxed_in": "r²SCAN", "starting_structure": "a calculated one, made by putting other elements into a structure from the Materials Project or the Crystallography Open Database and relaxing it with the learned potential PET-OMat"}, "ground_state": {"method": "r²SCAN", "program": "dft", "energy_above_hull_meV_per_atom": 42, "band_gap_eV": 0.0, "band_gap_with_spin_orbit_eV": 0.0, "magnetic_order": "none"}, "notes_on_the_results": {"notes": ["When HSE06 is made self-consistent with spin–orbit coupling, there is still no gap."]}, "run_times": {"this_property": ["HSE06 single point with band energies (10 atoms, 147 k-points, bands at 8 k-points): 3.5 min on 16 vCPUs (AMD EPYC).", "HSE06 single point (10 atoms, 147 k-points): 50 s on 16 vCPUs (AMD EPYC).", "r²SCAN+SOC single point with band energies (10 atoms, 144 k-points, with a search for the band edges over many further k-points): 18 s on 16 vCPUs (AMD EPYC).", "HSE06+SOC single point with band energies (10 atoms, 147 k-points, bands at 1 k-point): 1.8 min on 32 vCPUs (AMD EPYC).", "Together these used 2.2 vCPU-hours."]}}